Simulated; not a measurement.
{"formula": "SmCuS2", "space_group": "P2_1/c", "property": "Bader charges", "method": {"name": "r²SCAN, with Bader's analysis of the density", "program": "our DFT code", "known_error": "In our tests on ten compounds of lanthanides with 4f in the core, our DFT code's charge on the lanthanide was 0.03 to 0.08 e higher than VASP's, and no other element's differed by more."}, "notes": ["Sites are numbered by element in the order of the structure's list, and are given only where an element's atoms differ by 0.05 e or more.", "A Bader charge is not an oxidation state: in a salt it's usually smaller, and in an alloy it also counts how the atoms share the space.", "Our own script averages the atoms' charges, and gives any maximum of the density on a bond between two like atoms of a non-metal or metalloid to those atoms.", "The remaining notes are on the crystal's structure and ground state.", "Sm is calculated as trivalent, with its 4f electrons held in the core, so their moment and levels are left out. Its PAW file is pslibrary's, regenerated with an added f projector that was set by agreement with VASP.", "Sm's empty 4f level may really lie below the conduction band, and narrow the gap.", "r²SCAN puts Cu's and Ag's filled d levels too high, so such a compound's gap is typically 0.6 to 1.1 eV too narrow, and can close."], "caution": "The crystal's structure or ground state is in some doubt; see the notes after the results.", "structure": {"cell": {"a": 6.456, "b": 7.105, "c": 6.804, "beta": 97.62}, "sites": [["Sm", "4e", 0.1919, 0.0504, 0.3015], ["Cu", "4e", 0.4209, 0.6586, 0.4462], ["S", "4e", 0.0818, 0.726, 0.498], ["S", "4e", 0.4118, 0.1151, 0.7221]], "relaxed_in": "r²SCAN", "starting_structure": "a measured one from the Crystallography Open Database"}, "values": {"mean_charges_e": {"Sm": 1.93, "Cu": 0.45, "S": -1.19}, "charges_of_unlike_sites_e": {"S1": -1.23, "S2": -1.14}, "mean_basin_volumes_Å3": {"Sm": 17.2, "Cu": 12.7, "S": 23.7}}, "ground_state": {"method": "r²SCAN", "program": "our DFT code", "energy_above_hull_meV_per_atom": 0, "magnetic_order_without_4f_moments": "none"}, "notes_on_the_results": {"notes": ["The remaining notes are on the crystal's structure and ground state.", "Learned potentials relaxed some other structures of this formula and put them higher, and DFT didn't calculate them, so one may still be lower."]}, "run_times": {"this_property": ["Our DFT code, r²SCAN single point with Bader charges (16 atoms, 126 k-points): 18 s on 16 vCPUs (AMD EPYC)."]}}